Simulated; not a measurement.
{"material": "amorphous Y₂O₃", "defect": "C in place of O", "method": "These results are calculated by density functional theory, in the hybrid HSE06 unless a key names another functional. The film is modelled by 6 periodic cells, with no surface, which were chosen from 12 for a low energy and a wide gap. First the learned potential PET-MAD-S 1.6 quenched them from the melt at about 600 K/ps, with springs to keep hot anions from pairing. r²SCAN then aged each by keeping whichever of over 100 local disturbances lowered it, and r²SCAN+rVV10 relaxed it to zero stress. Plain r²SCAN then relaxed its atoms once more. Each site is a random O atom of a cell. The film only relaxes about the defect, and isn't melted or annealed with it, so an impurity that was there during growth may be bonded otherwise. Our plane-wave PAW DFT code relaxed each charge at fixed volume and spin, first in r²SCAN (500 eV) from distorted starts and from the neighbouring charges' structures, and then in HSE06 (450 eV) from the best of those, at the k-point (¼, ¼, ¼), with Γ too for the band edges. Spin–orbit coupling and zero-point motion are left out. Charged cells have Kumagai and Oba's correction, and vertical levels that of Gake et al., both in our own code, with the film's dielectric constants from perturbation theory in r²SCAN, at Γ in one to three of its cells.", "known_error": "In our tests, mostly on vacancies, H and main-group guests in oxides and nitrides, a site's thermodynamic level in HSE06 moved by 0.05 eV in VASP at the same structures (root mean square), by 0.2 in a cell four times as large, and by 0.2 with 60% more starts, which moved a mean of six sites by 0.1. Most hardly moved, and a few by 1 eV or more. Those starts moved HSE06's vertical levels by 0.4 eV, and formation energies in both HSE06 and r²SCAN by 0.2, apart from two sites in Si₃N₄. Where we compared them, HSE06's gaps of such cells lay from about 1.5 eV under measured ones (SiO₂ and AlN) to about 1 over (Nb₂O₅), so whether a level near an edge is in a real film's gap isn't settled.", "check_against_measurements": "In HSE06, eleven vertical levels in amorphous oxides were 0.9 eV from measured absorption, photoemission and detrapping energies (root mean square), which misses our bar of 0.6, though an absorption also has the attraction that these leave out. The error in a change was 1.2 eV, against 2.1 for predicting none. HSE06's thermodynamic levels in two silicate glasses failed against redox potentials in melts: under 80% of pairs were in order, and changes were worse than predicting none. A melt compensates each charge and these cells don't, and the errors follow the defect's charge, by about 1 eV for each unit.", "definitions": "A level is the Fermi level at which two relaxed charges are equal in energy, whatever barrier lies between them. A vertical level keeps the atoms of its first charge, and has no attraction between electron and hole. Each method's edges are its own highest filled and lowest empty levels of the same cell with nothing added. They can be tail states, and they and the film's own traps can lie on the miscoordinated atoms that a fast quench leaves. U is the level at which a charge gains an electron less that at which it loses one. It is given only at sites where every carrier is on or beside the defect, so its mean needn't be the difference of the mean levels. A carrier counts as spread if under about half of it lies in a sphere of 15 atoms' volume. So small a cell can't hold a shallow, hydrogen-like state. A state with no unpaired electron is spin-restricted. Each method has its own state of each charge, which is the lowest that it found, except that one with a spread carrier has to be 0.7 eV lower to count, and one with a carrier trapped elsewhere 0.5 eV. Charges that weren't tried can be lower, as the film itself can trap further carriers. A bond is any contact within 0.45 Å of the covalent radii's sum that no third atom bridges at over 80°. Formation energies have the Fermi level at the method's own valence edge, and exchange atoms with graphite and O₂ molecules. They leave out what the glass itself gained, where undoing the defect shows a gain. An atom's spin or share is that in its Voronoi cell.", "charges_tried": ["+2", "+1", "0", "−1", "−2"], "site": "4 of 6", "place_angstrom": [8.28, 9.53, 3.79], "bonds_of_the_O_that_was_there_in_r2scan": "Y at 2.15, Y at 2.17, Y at 2.23, Y at 2.55 Å", "the_host_cells_atoms_by_number_of_bonds_in_r2scan": {"O": {"3": 7, "4": 48, "5": 8}, "Y": {"5": 6, "6": 29, "7": 7}}, "structure_before_relaxing_made_from_the_r2scan_host": {"lattice_angstrom": [[11.594, -0.158, -0.03], [-0.158, 11.712, -0.091], [-0.03, -0.091, 11.628]], "positions_angstrom": {"O1": [4.39, 6.68, 3.9], "O2": [10.88, 5.79, 2.07], "O3": [1.93, 5.05, 7.48], "O4": [9.68, 0.1, 11.37], "O5": [0.72, 8.98, 9.62], "O6": [5.37, 1.79, 9.56], "O7": [0.29, 10.9, 3.52], "O8": [0.18, 8.76, 1.19], "O9": [7.73, 2.77, 11.01], "O10": [10.01, 2.57, 5.03], "O11": [1.14, 5.57, 4.32], "O12": [6.66, 1.87, 1.87], "O13": [0.48, 2.6, 2.66], "O14": [7.68, 0.02, 6.76], "O15": [8.54, 6.79, 9.41], "O16": [3.58, 3.66, 2.06], "O17": [2.38, 5.71, 10.26], "O18": [1.54, 11.53, 9.18], "O19": [6.56, 8.72, 9.88], "O20": [8.72, 8.84, 0.97], "O21": [1.76, 1.7, 5.58], "O22": [1.97, 10.77, 6.44], "O23": [4.76, 10.24, 6.23], "O24": [10.82, 11.15, 5.95], "O25": [6.28, 10.77, 0.53], "O26": [9.21, 3.2, 2.23], "O27": [9.63, 9.56, 9.36], "O28": [0.84, 0.33, 0.73], "O29": [6.23, 0.5, 4.26], "O30": [7.48, 0.05, 9.66], "O31": [5.68, 4.64, 11.5], "O32": [7.42, 6.74, 3.65], "O33": [5.56, 7.8, 0.81], "O34": [5.82, 6.02, 9.13], "O35": [4.19, 10.88, 9.27], "O36": [10.77, 8.25, 3.87], "O37": [3.43, 8.11, 9.63], "O38": [5.31, 9.52, 3.33], "O39": [3.22, 0.29, 3.03], "O40": [2.27, 8.83, 3.68], "O41": [7.39, 3.72, 4.83], "O42": [11.19, 6.35, 10.61], "O43": [7.76, 6.03, 6.47], "O44": [10.81, 8.04, 6.69], "O45": [4.17, 4.03, 8.59], "O46": [10.67, 3.0, 10.52], "O47": [2.32, 2.97, 11.19], "O48": [10.62, 0.36, 8.65], "O49": [9.75, 0.49, 2.88], "O50": [7.94, 8.93, 6.53], "O51": [10.19, 5.5, 5.2], "O52": [8.29, 3.45, 8.44], "O53": [8.42, 5.64, 0.22], "O54": [2.51, 6.45, 1.53], "O55": [10.79, 5.18, 8.13], "O56": [5.07, 7.06, 6.66], "O57": [4.27, 4.22, 5.29], "O58": [1.73, 2.42, 8.47], "O59": [4.15, 0.89, 0.37], "O60": [2.11, 7.94, 6.68], "O61": [3.02, 9.3, 0.65], "O62": [4.23, 1.31, 7.05], "Y63": [3.68, 6.21, 8.37], "Y64": [5.33, 0.02, 2.38], "Y65": [9.11, 1.6, 9.6], "Y66": [3.55, 0.23, 5.35], "Y67": [3.92, 8.02, 2.21], "Y68": [0.77, 7.26, 2.89], "Y69": [1.0, 4.16, 9.49], "Y70": [9.22, 10.59, 7.34], "Y71": [4.72, 9.48, 10.86], "Y72": [3.13, 3.23, 6.86], "Y73": [3.54, 4.79, 0.21], "Y74": [6.14, 3.82, 9.36], "Y75": [6.92, 7.51, 7.88], "Y76": [3.85, 8.34, 5.41], "Y77": [7.03, 8.42, 2.4], "Y78": [6.1, 5.54, 5.08], "Y79": [0.47, 6.19, 6.41], "Y80": [2.49, 9.68, 8.36], "Y81": [11.37, 10.82, 10.29], "Y82": [10.52, 1.73, 1.11], "Y83": [9.99, 10.01, 2.58], "Y84": [6.73, 6.69, 10.93], "Y85": [9.45, 4.77, 9.9], "Y86": [1.67, 7.62, 11.09], "Y87": [0.85, 0.73, 7.45], "Y88": [3.23, 1.34, 9.87], "Y89": [10.04, 7.06, 0.66], "Y90": [11.47, 1.03, 4.34], "Y91": [8.06, 10.09, 10.83], "Y92": [10.78, 4.19, 3.5], "Y93": [8.01, 1.88, 3.8], "Y94": [0.48, 9.55, 5.36], "Y95": [1.67, 10.49, 1.93], "Y96": [2.44, 1.93, 1.51], "Y97": [6.29, 1.05, 11.37], "Y98": [8.94, 4.13, 6.38], "Y99": [6.71, 10.37, 5.14], "Y100": [7.39, 3.91, 1.21], "Y101": [3.11, 4.91, 3.69], "Y102": [10.52, 7.62, 8.84], "Y103": [9.03, 7.47, 5.1], "Y104": [5.82, 0.15, 8.03], "C105": [8.28, 9.53, 3.79]}}, "gap_in_hse06_ev": 5.15, "gap_in_r2scan_ev": 4.18, "levels": [{"charges": "+2/+1", "above_valence_edge_in_hse06_ev": 2.64, "below_conduction_edge_in_hse06_ev": 2.51, "above_valence_edge_in_r2scan_ev": 1.8}, {"charges": "+1/0", "above_valence_edge_in_hse06_ev": 3.73, "below_conduction_edge_in_hse06_ev": 1.42, "above_valence_edge_in_r2scan_ev": 2.96}, {"charges": "0/−1", "above_valence_edge_in_hse06_ev": 3.36, "below_conduction_edge_in_hse06_ev": 1.79, "above_valence_edge_in_r2scan_ev": 2.6, "notes_on_hse06": ["Here neither charge is the lowest anywhere in the gap."]}, {"charges": "−1/−2", "above_valence_edge_in_hse06_ev": 3.28, "below_conduction_edge_in_hse06_ev": 1.87, "above_valence_edge_in_r2scan_ev": 2.55}, {"charges": "+1/−1", "above_valence_edge_in_hse06_ev": 3.54, "below_conduction_edge_in_hse06_ev": 1.61, "above_valence_edge_in_r2scan_ev": 2.78}, {"charges": "0/−2", "above_valence_edge_in_hse06_ev": 3.32, "below_conduction_edge_in_hse06_ev": 1.83, "above_valence_edge_in_r2scan_ev": 2.57}, {"charges": "+1/−2", "above_valence_edge_in_hse06_ev": 3.46, "below_conduction_edge_in_hse06_ev": 1.69, "above_valence_edge_in_r2scan_ev": 2.7}], "vertical_levels": [{"from_charge": "+2", "to_charge": "+1", "above_valence_edge_in_hse06_ev": 3.76, "below_conduction_edge_in_hse06_ev": 1.39}, {"from_charge": "+1", "to_charge": "+2", "above_valence_edge_in_hse06_ev": 1.5, "below_conduction_edge_in_hse06_ev": 3.65}, {"from_charge": "+1", "to_charge": "0", "above_valence_edge_in_hse06_ev": 4.69, "below_conduction_edge_in_hse06_ev": 0.46}, {"from_charge": "0", "to_charge": "+1", "above_valence_edge_in_hse06_ev": 2.68, "below_conduction_edge_in_hse06_ev": 2.47}, {"from_charge": "−1", "to_charge": "0", "above_valence_edge_in_hse06_ev": 1.49, "below_conduction_edge_in_hse06_ev": 3.66}, {"from_charge": "−1", "to_charge": "−2", "above_valence_edge_in_hse06_ev": 4.05, "below_conduction_edge_in_hse06_ev": 1.1}, {"from_charge": "−2", "to_charge": "−1", "above_valence_edge_in_hse06_ev": 2.28, "below_conduction_edge_in_hse06_ev": 2.87}], "u_by_charge_in_hse06_ev": {"+1": 1.1, "0": -0.38, "−1": -0.08}, "states_in_hse06": [{"charge": "+2", "unpaired_electrons": 0, "carriers": "on or beside the defect", "lowest_of_the_charges_tried_at_fermi_levels": "below 2.64 eV", "formation_energy_in_r2scan_ev": 4.05, "correction_included_in_hse06_ev": 0.39, "bonds_of_the_added_C": "O at 1.27, Y at 2.56, Y at 2.77 Å", "new_bonds_between_anions": ["O49–C105 at 1.27 Å"], "unpaired_electrons_tried_in_either_method": [0, 2], "starts": {"HSE06": 1, "r²SCAN": 13}, "largest_force_ev_per_angstrom": 0.009, "relaxed_positions_of_atoms_that_moved_over_0.15_angstrom": {"O10": [9.9, 2.48, 4.95], "O20": [8.76, 8.75, 0.84], "O26": [9.22, 3.01, 2.16], "O29": [5.72, 0.62, 4.48], "O32": [7.39, 7.22, 3.75], "O36": [10.62, 8.32, 3.76], "O49": [9.3, 0.08, 3.04], "O50": [7.97, 9.01, 6.36], "O60": [2.21, 7.83, 6.83], "O62": [4.03, 1.25, 7.23], "Y77": [7.03, 8.71, 2.26], "Y82": [10.64, 1.91, 0.82], "Y83": [10.21, 9.85, 2.26], "Y93": [7.78, 1.88, 3.91], "Y99": [6.55, 10.46, 5.16], "C105": [8.23, 10.98, 3.3]}}, {"charge": "+1", "unpaired_electrons": 1, "carriers": "on or beside the defect", "lowest_of_the_charges_tried_at_fermi_levels": "above 2.64 eV and below 3.46 eV", "formation_energy_in_r2scan_ev": 5.85, "correction_included_in_hse06_ev": 0.08, "bonds_of_the_added_C": "O at 1.39, Y at 2.44, Y at 2.48, Y at 2.60 Å", "new_bonds_between_anions": ["O49–C105 at 1.39 Å"], "atoms_with_most_spin": [{"atom": "C105", "spin": 0.66}, {"atom": "O49", "spin": 0.17, "from_the_added_atom_angstrom": 1.4, "bonds": "C at 1.39, Y at 2.27, Y at 2.41, Y at 2.57 Å"}], "unpaired_electrons_tried_in_either_method": [1, 3], "starts": {"HSE06": 1, "r²SCAN": 15}, "largest_force_ev_per_angstrom": 0.031, "relaxed_positions_of_atoms_that_moved_over_0.15_angstrom": {"O20": [8.78, 8.78, 0.85], "O26": [9.23, 3.03, 2.17], "O29": [5.72, 0.63, 4.5], "O32": [7.39, 7.27, 3.75], "O41": [7.37, 3.81, 4.7], "O49": [9.39, 0.11, 3.11], "O62": [4.04, 1.26, 7.23], "Y77": [7.06, 8.84, 2.29], "Y82": [10.62, 1.89, 0.85], "Y83": [10.2, 9.87, 2.37], "Y93": [7.86, 1.82, 3.85], "C105": [8.21, 10.93, 3.31]}}, {"charge": "0", "unpaired_electrons": 0, "carriers": "on or beside the defect", "formation_energy_in_r2scan_ev": 8.81, "bonds_of_the_added_C": "O at 1.50, Y at 2.31, Y at 2.32, Y at 2.50 Å", "new_bonds_between_anions": ["O49–C105 at 1.50 Å"], "other_minima": [{"uncorrected_energy_over_this_in_hse06_ev": 0.44, "unpaired_electrons": 2}], "unpaired_electrons_tried_in_either_method": [0, 2], "starts": {"HSE06": 3, "r²SCAN": 23}, "largest_force_ev_per_angstrom": 0.007, "relaxed_positions_of_atoms_that_moved_over_0.15_angstrom": {"O20": [8.76, 8.71, 0.82], "O26": [9.23, 3.01, 2.18], "O29": [5.75, 0.63, 4.5], "O32": [7.36, 7.2, 3.76], "O41": [7.38, 3.8, 4.7], "O49": [9.4, 0.1, 3.33], "O62": [4.05, 1.27, 7.21], "Y77": [7.09, 8.92, 2.34], "Y82": [10.64, 1.89, 0.86], "Y83": [10.13, 9.89, 2.4], "Y93": [7.86, 1.79, 3.85], "C105": [8.17, 10.77, 3.23]}}, {"charge": "−1", "unpaired_electrons": 1, "carriers": "on or beside the defect", "formation_energy_in_r2scan_ev": 11.41, "correction_included_in_hse06_ev": 0.07, "bonds_of_the_added_C": "Y at 2.23, Y at 2.37, Y at 2.37, Y at 2.51 Å", "atoms_with_most_spin": [{"atom": "C105", "spin": 0.78}], "other_minima": [{"uncorrected_energy_over_this_in_hse06_ev": 0.13, "unpaired_electrons": 1}], "unpaired_electrons_tried_in_either_method": [1], "starts": {"HSE06": 2, "r²SCAN": 21}, "largest_force_ev_per_angstrom": 0.003, "relaxed_positions_of_atoms_that_moved_over_0.15_angstrom": {"O2": [10.78, 5.86, 2.27], "O4": [9.78, -0.33, 11.9], "O7": [0.01, 10.84, 3.45], "O8": [0.05, 8.74, 1.41], "O9": [8.28, 2.43, 11.45], "O11": [1.16, 5.34, 4.3], "O12": [6.57, 1.96, 2.0], "O13": [0.23, 2.52, 2.56], "O20": [8.46, 8.65, 0.81], "O24": [10.81, 11.34, 6.0], "O25": [6.22, 10.93, 0.44], "O26": [9.02, 3.3, 2.52], "O28": [1.06, 0.18, 0.65], "O29": [6.05, 0.42, 4.29], "O30": [7.58, 0.18, 9.68], "O31": [5.75, 4.4, 11.43], "O32": [6.91, 5.89, 2.93], "O34": [5.75, 6.13, 9.23], "O36": [11.43, 7.61, 4.71], "O38": [5.4, 9.39, 3.28], "O41": [7.24, 3.6, 5.15], "O42": [11.17, 6.45, 10.74], "O44": [10.59, 8.63, 6.92], "O45": [4.35, 4.18, 8.21], "O46": [10.79, 3.13, 10.19], "O49": [9.48, 0.57, 3.01], "O51": [10.17, 5.41, 5.34], "O52": [8.27, 3.56, 8.56], "O55": [10.88, 5.51, 8.15], "O57": [4.27, 4.12, 5.1], "O58": [1.91, 2.38, 8.43], "O60": [2.2, 7.83, 6.88], "Y65": [9.15, 1.76, 9.53], "Y69": [1.12, 4.1, 9.41], "Y74": [6.08, 3.94, 9.25], "Y77": [7.04, 8.06, 2.45], "Y82": [10.01, 1.81, 1.25], "Y83": [9.81, 10.26, 2.21], "Y85": [9.59, 4.93, 9.89], "Y93": [7.8, 1.88, 3.97], "Y94": [0.4, 9.71, 5.36], "Y96": [2.31, 1.88, 1.43], "Y97": [6.37, 1.24, 11.42], "Y100": [7.34, 4.17, 1.47], "Y103": [9.25, 7.5, 5.41], "C105": [8.51, 9.07, 3.79]}}, {"charge": "−2", "unpaired_electrons": 0, "lowest_of_the_charges_tried_at_fermi_levels": "above 3.46 eV", "formation_energy_in_r2scan_ev": 13.96, "correction_included_in_hse06_ev": 0.35, "bonds_of_the_added_C": "Y at 2.20, Y at 2.24, Y at 2.29, Y at 2.44 Å", "unpaired_electrons_tried_in_either_method": [0], "starts": {"HSE06": 1, "r²SCAN": 10}, "largest_force_ev_per_angstrom": 0.011, "relaxed_positions_of_atoms_that_moved_over_0.15_angstrom": {"O2": [10.84, 5.87, 2.28], "O5": [0.71, 9.03, 9.78], "O7": [0.11, 10.82, 3.52], "O8": [0.09, 8.75, 1.45], "O11": [1.19, 5.35, 4.33], "O20": [8.56, 8.79, 0.79], "O24": [10.84, 11.36, 5.99], "O25": [6.24, 10.9, 0.43], "O29": [6.36, 0.39, 4.16], "O32": [6.91, 5.93, 2.86], "O33": [5.5, 7.89, 0.69], "O36": [11.47, 7.58, 4.73], "O38": [5.43, 9.43, 3.23], "O41": [7.31, 3.61, 4.9], "O42": [11.16, 6.47, 10.78], "O43": [7.71, 6.06, 6.29], "O44": [10.63, 8.58, 6.96], "O45": [4.35, 4.13, 8.35], "O50": [7.89, 8.94, 6.68], "O51": [10.22, 5.36, 5.38], "O55": [10.98, 5.41, 8.27], "O57": [4.31, 4.14, 5.15], "O60": [2.19, 7.87, 6.88], "O62": [4.34, 1.29, 6.92], "Y68": [0.86, 7.22, 3.01], "Y77": [7.1, 8.11, 2.42], "Y78": [6.07, 5.46, 4.91], "Y83": [9.83, 10.15, 2.38], "Y89": [10.02, 7.1, 0.83], "Y94": [0.39, 9.69, 5.4], "Y97": [6.3, 1.21, 11.39], "Y99": [6.84, 10.24, 5.07], "Y100": [7.35, 4.17, 1.37], "Y102": [10.53, 7.72, 8.96], "Y103": [9.26, 7.53, 5.4], "C105": [8.57, 9.06, 3.83]}}]}